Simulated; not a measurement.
{"formula": "Na3RhH6", "space_group": "Pnma", "property": "refractive index and optical absorption", "method": {"name": "r²SCAN by independent particles, moved to HSE06's gap, without excitons, local fields, phonons or spin–orbit coupling", "program": "dft", "known_error": "In our tests on 54 crystals with direct gaps over 1.2 eV, it missed the refractive index measured below the gap by 3% on average, while Abbe numbers were about a quarter too high, and absorption near the edge was often only half the measured."}, "notes": ["If this gap lies between the filled and the empty d levels of Rh, excitations within that shell can absorb light far below it.", "The onsets share the error of HSE06's gap. In our tests on 13 compounds of Ru, Rh or Os without moments, to which it gave under 2.3 eV, HSE06's gap was always wider than the measured one, by 0.35 eV on average.", "Coordinates of k are in the reciprocal axes of the conventional cell.", "The remaining notes are on the crystal's structure and ground state.", "The gap in r²SCAN is typically 20 to 30% too narrow, by our tests."], "caution": "Some of these results are doubtful; see the notes after them.", "structure": {"cell": {"a": 9.262, "b": 5.199, "c": 9.531}, "sites": [["Na", "4c", 0.0448, 0.25, 0.1272], ["Na", "4c", 0.2183, 0.25, 0.7505], ["Na", "4c", 0.397, 0.25, 0.0326], ["Rh", "4c", 0.2215, 0.25, 0.3996], ["H", "4c", 0.1263, 0.25, 0.545], ["H", "4c", 0.3118, 0.25, 0.25], ["H", "8d", 0.1093, 0.0308, 0.3372], ["H", "8d", 0.1694, 0.5225, 0.9635]], "relaxed_in": "r²SCAN", "starting_structure": "a calculated one from the Materials Project"}, "values": {"refractive_index_at_long_wavelengths": 1.81, "electronic_permittivity": 3.27, "refractive_index_at_589_nm": 1.86, "refractive_index_at_589_nm_by_polarisation": {"along a": 1.87, "along b": 1.86, "along c": 1.84}, "birefringence_at_long_wavelengths": 0.025, "birefringence_at_589_nm": 0.031, "abbe_number": 24, "onset_of_direct_absorption_at_1_per_μm_eV": 4.82, "onset_above_band_gap_eV": 0.5, "onset_of_direct_absorption_at_10_per_μm_eV": 5.29, "direct_absorption_at_589_nm_per_μm": 0, "efficiency_of_an_ideal_solar_cell_0.5_μm_thick_by_direct_absorption_percent": 0.0}, "ground_state": {"method": "r²SCAN", "program": "dft", "energy_above_hull_meV_per_atom": 0, "magnetic_order": "none"}, "notes_on_the_results": {"notes": ["Every transition is moved up by 1.11 eV, which makes the least direct gap 4.59 eV, as in HSE06. The band gap in HSE06 is 4.33 eV, and without phonons nothing is absorbed between the two.", "The transition across r²SCAN's least direct gap, at a point near k = (0.04, 0.44, 0.04), is weak: its Kane energy 2|p|²/m is 0.03 eV, as a mean over polarisations (0.01 along a, 0.09 along b and 0.00 along c). That is summed over the 4 transitions within about 0.03 eV of the lowest. The first transition at that point whose mean Kane energy is 1 eV or more lies 0.72 eV higher.", "Some polarisation reaches 1 per μm at 4.75 eV, and at 4.94 eV all of them do, a spread of 0.19 eV. By axis, it is first reached at 4.85 eV along a, 4.75 eV along b and 4.94 eV along c.", "Up to 12 eV, the mean ε₂, smoothed, has peaks of 6.3 at 6.9 eV and 3.3 at 9.5 eV.", "Spin–orbit coupling, which is left out, narrows the least direct gap by 0.09 eV, and may move the onsets by as much."]}, "run_times": {"this_property": ["HSE06 single point with band energies (40 atoms, 12 k-points, bands at 6 k-points): 46 s on 16 vCPUs (AMD EPYC).", "r²SCAN single point with independent-particle optics, 2 runs (40 atoms, 54 k-points): 21 s (1 k-point for the optics, 79 empty bands) and 3.5 min (126 empty bands) on 16 vCPUs (AMD EPYC).", "Together these used 75 vCPU-minutes."]}}